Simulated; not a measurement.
{"formula": "Y6CuSe5", "space_group": "C2/m", "property": "optical response and colour of a metal", "method": {"name": "r²SCAN", "program": "dft", "known_error": "In our tests on 21 metals, its reflectance near 633 nm missed the measured one by 4 percentage points in the median, but by 19 to 28 in copper, TiN and AuAl₂, and in an earlier test by 38 in VN."}, "notes": ["The spectrum is that of independent particles, without local fields or spin–orbit coupling. The free electrons' damping isn't calculated, but taken as 0.1 eV. The transitions between bands are smeared by 0.1 eV, and their lifetimes, which would smooth peaks and dips, are left out.", "A reflectance is a flat surface's at normal incidence, and the colour is that of its mirror reflection in daylight. They and ε are means over polarisations. The film is free-standing and has that mean ε, and the sunlight is AM1.5G. The sphere is far smaller than the wavelength, and a value for a range is a mean over photon energy. The dip is the lowest clear local minimum from 390 to 750 nm, and its place is only rough.", "The lowest plasmon is taken as the first energy at which ε₁ rises through zero with an ε₂ under 2, or under 5 if that zero is sharp. The strongest peak of energy loss can lie far higher. Over 8 eV ε₁ often grazes zero, so the plasmon can be many eV wide, and another zero could have counted. Its energy hasn't been tested against measurement."], "values": {"unscreened_plasma_energy_of_free_electrons_eV": 2.4, "least_unscreened_plasma_energy_over_polarisations_eV": 2.31, "polarisation_of_plasmon_and_onset": "none, as they are those of the mean ε", "lowest_plasmon_eV": 16.24, "interband_onset_eV": null, "reflectance_percent": {"450 nm": 21, "550 nm": 31, "633 nm": 40, "650 nm": 42}, "permittivity_at_633_nm": {"ε1": -1.1, "ε2": 7.1}, "dip_in_reflectance": {"wavelength_nm": 390, "reflectance_percent": 18}, "interband_ε2": {"0.5 eV": 33, "0.75 eV": 32, "1 eV": 26, "1.25 eV": 18, "1.5 eV": 12, "2 eV": 6.8, "3 eV": 3.6, "5 eV": 6.4}, "plasmonic_quality_−ε1/ε2_at_633_nm": 0.15, "colour_CIELAB": {"L*": 63, "a*": 5, "b*": 17, "C*": 18}, "sunlight_absorbed_by_an_opaque_piece_percent": 56, "daylight_through_a_10_nm_film_percent": 58, "width_of_hyperbolic_range_eV": 0.0, "absorption_of_a_small_sphere_in_water_um2_per_um3": {"400 to 700 nm": 26, "700 to 1350 nm": 10}, "mean_interband_ε2_from_800_to_2500_nm": 24}, "structure": {"cell": {"a": 7.088, "b": 12.236, "c": 7.067, "beta": 109.45}, "sites": [["Y", "4i", 0.2361, 0, 0.759], ["Y", "8j", 0.2371, 0.1584, 0.2377], ["Cu", "2a", 0, 0, 0], ["Se", "2d", 0, 0.5, 0.5], ["Se", "4g", 0, 0.3346, 0], ["Se", "4h", 0, 0.1743, 0.5]], "relaxed_in": "r²SCAN", "starting_structure": "a calculated one from the Alexandria database"}, "ground_state": {"method": "r²SCAN", "program": "dft", "energy_above_hull_meV_per_atom": 0, "magnetic_order": "none"}, "notes_on_the_results": {"notes": ["The free electrons' plasma energy is 2.40 eV (2.5 nearly perpendicular to the bc plane, 2.4 at 5° from c and 2.3 along b). The mean ε₁ first rises through zero at 0.41 eV, but with an ε₂ of 37 that is too damped to count as a plasmon. The lowest zero that is sharp, or has little loss, is the plasmon at 16.24 eV.", "Up to 8 eV, the mean ε₂ of the transitions between bands has local peaks of 35 at 0.6 eV and 7.9 at 6.3 eV. It is already over 1 at 0.3 eV, the lowest energy that is looked at, so no onset is given. A clear window, in which it stays under 1 just above the plasmon, is looked for only where the plasmon lies under 5 eV.", "At 633 nm, depending on the polarisation, the reflectance runs from 37 to 42%, a contrast of 4 points by the unrounded values.", "Between 0.5 and 5 eV, a small sphere of it in water absorbs with its most prominent peak at 2.24 eV, where its cross-section for each volume is 30 μm² per μm³ and ε is −0.49 + 6.3i for the polarisation that absorbs most. The sphere's plasmon needs ε₁ near −3.5 and a small ε₂.", "From 0.72 eV to 1.02 eV, ε₁ is negative for one polarisation and positive for another, and that is the widest of several such stretches. But to count as hyperbolic it has to be larger in size than ε₂ in both, and no such range is 0.05 eV wide. Within that stretch it comes nearest at 0.88 eV, where ε is −6.3 + 31i along b and 4.4 + 26i at 32° from a."]}, "run_times": {"this_property": ["r²SCAN single point with independent-particle optics (12 atoms, 6×6×6 k-mesh, 195 bands, k·p interpolation between the k-points): 71 s on 16 vCPUs (AMD EPYC)."]}}